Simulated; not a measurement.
{"series": "Capture at the levels of Hf_Si–O_N in β-Si₃N₄", "what_changes": "the charge", "about": "These values are gathered from the members' own records, and the series may have further members that aren't given here. A pair of members is compared in the methods that have both. The methods disagree on it if two put it in opposite orders, each by more than any stated margin, and it's otherwise too close to tell if one is within that margin. Signs are counted likewise. A percentage is null where the mean size is within the margin. Agreement between methods doesn't show that they're right.", "quantities": [{"quantity": "the level above the valence band, in eV", "methods_and_checks": ["DFT, in supercells of 120 to 224 sites, with the screened hybrid HSE06, r²SCAN with 1/ε∞ of exact exchange (DD-r²SCAN), the middle-range hybrid HISS and plain r²SCAN. Each has its own band edges and its own curves, along the line between the two charges' minima. A small v is a vacancy. HSE06's levels passed their lab check, missing 55 measured ones, mostly in Si, Ge and GaN, by 0.13 eV on average (10% of the gap), while HISS's and r²SCAN's failed it. HSE06's differences within a host missed by 0.14 eV, nearly their own mean size, its only three in oxides were about 0.4 eV too shallow, and no gate oxide or silicon nitride was checked."], "members": [{"member": "(+1/0)", "note": "It lies on site 1 of N's 2 kinds (3 Si at a mean 1.73 Å in the crystal). 0 is never the stable charge.", "HSE06": 4.02, "DD-r²SCAN": 4.57, "HISS": 4.58, "r²SCAN": 3.39}, {"member": "(-2/-3)", "note": "It lies on site 2 of N's 2 kinds (3 Si at a mean 1.74 Å in the crystal). -2 is never the stable charge. Its own record has further notes. In Hf_Si–O_N(-2), O has left its site. In Hf_Si–O_N(-3), O has left its site.", "HSE06": 3.59, "r²SCAN": 3.08}], "agreement": {"margin": 0.03, "all methods": {"on_each_member's_sign": {"disagree": 0}, "on_each_pair's_order": {"disagree": 0}}, "r²SCAN against HSE06": {"on_each_member's_sign": {"disagree": 0}, "on_each_pair's_order": {"disagree": 0}, "mean_difference": -0.57, "mean_absolute_difference_as_percent_of_the_mean_size": 15.0, "mean_absolute_difference_in_changes_between_members_as_percent_of_their_mean_size": 27.9}}}, {"quantity": "the mean of the two charges' relaxation energies, in eV", "methods_and_checks": ["DFT, in supercells of 120 to 224 sites, with the screened hybrid HSE06, r²SCAN with 1/ε∞ of exact exchange (DD-r²SCAN), the middle-range hybrid HISS and plain r²SCAN. Each has its own band edges and its own curves, along the line between the two charges' minima. A small v is a vacancy. These missed their lab check: 20 in HSE06, mostly in GaN, were too large by 0.17 eV on average (53% of their mean), as an offset and not a factor, though changes within a host were good to 28%."], "members": [{"member": "(+1/0)", "note": "It lies on site 1 of N's 2 kinds (3 Si at a mean 1.73 Å in the crystal). 0 is never the stable charge.", "HSE06": 0.86, "DD-r²SCAN": 0.94, "HISS": 0.91, "r²SCAN": 0.89}, {"member": "(-2/-3)", "note": "It lies on site 2 of N's 2 kinds (3 Si at a mean 1.74 Å in the crystal). -2 is never the stable charge. Its own record has further notes. In Hf_Si–O_N(-2), O has left its site. In Hf_Si–O_N(-3), O has left its site.", "HSE06": 0.83, "r²SCAN": 0.8}], "agreement": {"margin": 0.03, "all methods": {"on_each_member's_sign": {"disagree": 0}, "on_each_pair's_order": {"agree": 0, "disagree": 0}}, "r²SCAN against HSE06": {"on_each_member's_sign": {"disagree": 0}, "on_each_pair's_order": {"agree": 0, "disagree": 0}, "mean_difference": 0.0, "mean_absolute_difference_as_percent_of_the_mean_size": 3.6, "mean_absolute_difference_in_changes_between_members_as_percent_of_their_mean_size": 200.0}}}, {"quantity": "the classical barrier to capturing an electron, in eV, where the level is in the gap and the curves give one under 2.5", "methods_and_checks": ["DFT, in supercells of 120 to 224 sites, with the screened hybrid HSE06, r²SCAN with 1/ε∞ of exact exchange (DD-r²SCAN), the middle-range hybrid HISS and plain r²SCAN. Each has its own band edges and its own curves, along the line between the two charges' minima. A small v is a vacancy. These missed their lab check: half of 16 in HSE06 were 0.12 to 2.3 eV where the measured activation energy is under 0.09, so a high one doesn't show that the real capture is slow."], "members": [{"member": "(+1/0)", "note": "It lies on site 1 of N's 2 kinds (3 Si at a mean 1.73 Å in the crystal). 0 is never the stable charge."}, {"member": "(-2/-3)", "note": "It lies on site 2 of N's 2 kinds (3 Si at a mean 1.74 Å in the crystal). -2 is never the stable charge. Its own record has further notes. In Hf_Si–O_N(-2), O has left its site. In Hf_Si–O_N(-3), O has left its site."}]}]}